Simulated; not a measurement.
{"formula": "Na2LiCdF6", "space_group": "P2_1/c", "property": "magnetic ground state among collinear orders", "method": {"name": "r²SCAN", "program": "dft", "known_error": "On insulators without a U in our tests, it told rightly whether a magnet has a net moment or is an antiferromagnet in 124 of 135, missed measured ordered moments by 0.4 μB on average, and gave an order to 9 of 22 that really have none. Its competing phases and elements may have used any of our builds. Put on one zero, their energies agreed within 0.13 meV per atom in nine of ten, but about one magnetic run in fifty ended in another state."}, "notes": ["The moments are spins alone, and a site's is that within a sphere whose radius is about 0.4 of its atom's shortest bond.", "A label such as F1 counts that element's sites, in the structure's order.", "By the formula's charges, its anions' p bands have holes, which r²SCAN tends to spread too far. A real crystal would probably trap those, on single anions or between two, and so have a wider gap."], "caution": "Some of these results are doubtful; see the notes after them.", "values": {"magnetic_order": "ferromagnetic", "kind_of_order_is_decided_in_this_method": false, "net_moment_μB_per_formula_unit": 1.0, "magnetisation_T": 0.096, "site_moments_μB": {"Cd": 0.2, "F1": 0.05, "F2": 0.16, "F3": 0.19}, "list_of_orders": [{"order": "parallel spins", "energy_meV_per_magnetic_atom": 0}, {"order": "spins opposed in half of the Cd–Cd pairs at 5.43 Å, none at 5.53 Å and none at 5.59 Å", "energy_meV_per_magnetic_atom": 2.2}, {"order": "spins opposed in none of the Cd–Cd pairs at 5.43 Å, all at 5.53 Å and none at 5.59 Å", "energy_meV_per_magnetic_atom": 2.5}, {"order": "spins opposed in half of the Cd–Cd pairs at 5.43 Å, all at 5.53 Å and none at 5.59 Å", "energy_meV_per_magnetic_atom": 3.1}, {"order": "spins opposed in all of the Cd–Cd pairs at 5.43 Å, all at 5.53 Å and none at 5.59 Å", "energy_meV_per_magnetic_atom": 3.4}]}, "structure": {"cell": {"a": 5.532, "b": 5.592, "c": 9.299, "beta": 122.41}, "sites": [["Na", "4e", 0.2028, 0.0602, 0.7332], ["Li", "2a", 0, 0, 0], ["Cd", "2d", 0.5, 0, 0.5], ["F", "4e", 0.1246, 0.2187, 0.4415], ["F", "4e", 0.2274, 0.7019, 0.4284], ["F", "4e", 0.3783, 0.0584, 0.2481]], "relaxed_in": "r²SCAN", "starting_structure": "a calculated one from the Alexandria database"}, "ground_state": {"method": "r²SCAN", "program": "dft", "energy_above_hull_meV_per_atom": 50}, "notes_on_the_results": {"notes": ["By their coarse meshes of k-points, the list's energies can be several meV off.", "The magnetic order is undecided, since the lowest states are too close to rank with confidence. One of them has opposed spins and no net moment, and the values are for another.", "This is the lowest state found from nine collinear starts. The list's distances and energies, per Cd, are from rougher runs with fewer k-points, on the structure relaxed from parallel spins. With the full k-points, and relaxed only where that promised a gain, the best other state of short period (spins opposed in none of the pairs at 5.43 Å, all at 5.53 Å and none at 5.59 Å) lies 2.5 meV per Cd higher. An order that turns over less often, as with two layers up and two down, or unevenly, as with one spin in four, lies closer to parallel spins, at +2.1 meV per Cd with the full k-points, but isn't counted as the best other state. The list leaves out further states, from +4.3 up."]}}